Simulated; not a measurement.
{"formula": "Sc2NiP", "space_group": "Amm2", "property": "orbital make-up of the electronic states", "method": {"name": "r²SCAN, with Löwdin's projections of the states", "program": "our DFT code", "known_error": "In our tests on 61 crystals, our DFT code and VASP agreed within 0.05 eV on a centre and 1 point on a share nine times in ten, but another choice of orbitals often changes a share by 10 to 60% of itself, and typically moves a centre by 0.1 eV, or by 0.3 for an early metal's d and 0.7 for a metal's p."}, "notes": ["Our DFT code projects the states on free atoms' orbitals, made orthogonal by Löwdin's method, and our own script averages over energy, so counts and shares are approximate.", "A shell's centre is the mean energy of the middle 80% of its filled states, over all its element's atoms, and its marks are the means around their 10% and 90% points. Its count includes its share of the bonds, so a formally empty shell has one too.", "Energies are from the Fermi level, and states are counted down to −12 eV, or −17 for Sc 3d and P 3p. A shell may have gaps between its marks, so its centre is a mean and needn't be a level. Weight in a distant band can pull a mark far out, and the centre too.", "Densities of states are of both spins, and are converged to about 5%, except beside narrow peaks and in dips. Those at the Fermi level are averaged over about 0.1 eV, so beside a steep edge they take in its tail.", "The rest of the states lies in shells that aren't named, such as most elements' outer s, or in no orbital, as between the atoms. Most metals' empty p shells aren't projected on, so their neighbours' counts and shares take in part of that weight.", "The d shell of Sc is wide enough to take in part of the neighbours' states, so its weight in the filled states and at the Fermi level can be too high."], "values": {"filled_shells": {"Sc 3d": {"electrons_per_atom": 1.9, "centre_eV": -2.32, "lower_mark_eV": -6.1, "upper_mark_eV": -0.5}, "Ni 3d": {"electrons_per_atom": 8.9, "centre_eV": -2.24, "lower_mark_eV": -3.5, "upper_mark_eV": -1.3}, "P 3p": {"electrons_per_atom": 4.1, "centre_eV": -4.12, "lower_mark_eV": -5.7, "upper_mark_eV": -1.4}}, "states_at_the_fermi_level_per_eV_per_atom": 0.48, "mean_states_per_eV_per_atom_in_ranges_from_the_fermi_level": {"−1.5 to 0 eV": 0.62, "−0.3 to 0 eV": 0.36, "0 to 0.3 eV": 0.93, "0 to 1.5 eV": 0.77}, "shares_at_the_fermi_level_percent": {"Sc 3d": 66, "Ni 3d": 15, "P 3p": 3, "the rest": 16}, "states_at_the_fermi_level_per_eV_per_atom_of_its_element": {"Sc 3d": 0.63, "Ni 3d": 0.29, "P 3p": 0.062}}, "structure": {"cell": {"a": 3.755, "b": 3.654, "c": 9.736}, "sites": [["Sc", "2a", 0, 0, 0], ["Sc", "2b", 0.5, 0, 0.2834], ["Ni", "2a", 0, 0, 0.7174], ["P", "2b", 0.5, 0, 0.5699]], "relaxed_in": "r²SCAN", "starting_structure": "a calculated one from the Alexandria database"}, "ground_state": {"method": "r²SCAN", "program": "our DFT code", "energy_above_hull_meV_per_atom": 0, "magnetic_order": "none"}, "notes_on_the_results": {"notes": ["Within 1.5 eV of the Fermi level the density of states, per eV and atom and averaged over about 0.1 eV, is highest (1.16) at +0.25 eV. Within 1.5 eV of the Fermi level it is lowest (0.30) at −0.35 eV."]}, "run_times": {"this_property": ["Our DFT code, r²SCAN single point with density of states (4 atoms, 10×10×10 k-mesh, 6,498-point k-mesh for the density of states): 24 s on 16 vCPUs (AMD EPYC)."]}}